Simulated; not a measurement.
{"formula": "CaYCuTeSe2", "space_group": "Cmcm", "property": "point defect", "of": {"defect": "Y vacancy"}, "method": {"name": "r²SCAN+rVV10 supercell at one k-point, searched from several starting structures in PBEsol, corrected for its size, and set against HSE06's band edges", "program": "VASP 6.6.1, with our DFT code for the band edges and the permittivity, and pydefect 0.10.1 for the correction"}, "notes": ["Charges from +1 to −3 were calculated, in a supercell of 60 atoms whose images lie 11.1 Å apart. There, at one mean-value k-point, away from Γ, VASP relaxed 24 defect structures with PBEsol, and then, with r²SCAN+rVV10, the best at each charge that the defect held. A relaxation stops, often at its first step in the second functional, once it is predicted to gain under 4 meV more in the first or 8 meV in the second, and that gain is counted. One that runs out of steps may have up to 50 meV left. The size correction (after Kumagai and Oba) uses a static permittivity of 13.1 to 17.3 by axis.", "At a charge of −1 or above, the vacancy's holes can bond the anions around it in many ways. So further starting structures brought those anions together, or moved one towards the empty site. The most promising new structures, if any, were also relaxed in r²SCAN+rVV10, and count where it finds them clearly lower. A still lower one isn't ruled out.", "The remaining notes are on the crystal's structure and ground state.", "r²SCAN+rVV10 puts Cu's and Ag's filled d levels too high, so such a compound's gap is typically 0.6 to 1.1 eV too narrow, and can close."], "caution": "Some of these results are doubtful; see the notes after them.", "structure": {"cell": {"a": 4.034, "b": 13.549, "c": 11.07}, "sites": [["Ca", "4c", 0, 0.2187, 0.25], ["Y", "4a", 0, 0, 0], ["Cu", "4c", 0, 0.5242, 0.25], ["Te", "4c", 0, 0.9013, 0.25], ["Se", "8f", 0, 0.3648, 0.5766]], "relaxed_in": "r²SCAN+rVV10", "starting_structure": "a calculated one from the Open Quantum Materials Database"}, "values": {"host_band_gap_eV": 1.47, "stable_charges": [-2, -3], "further_charges_may_be_stable": true, "transition_levels": [{"charges": "-2/-3", "above_valence_band_eV": null, "below_conduction_band_eV": null}], "formation_energy_with_fermi_level_at_valence_band_top_eV": {"+1": 3.39, "-2": null, "-3": 3.87}, "formation_energy_with_fermi_level_in_mid_gap_eV": 1.67, "growth_for_these_energies": {"favours_the_defect": "most", "chemical_potentials_from_elements_at_0_K_eV": {"Y": -3.97}, "in_equilibrium_with": ["the phases into which the crystal would decompose, in its place", "elemental Cu", "solid CaTe from the Materials Project", "solid Cu₇Te₄ from OQMD", "solid CaY₂Se₄ (structure by analogy)", "solid CaSe from the Materials Project"]}, "opposite_growth": {"chemical_potentials_from_elements_at_0_K_eV": {"Y": -3.93}, "in_equilibrium_with": ["the phases into which the crystal would decompose, in its place", "elemental Cu", "solid CaTe from the Materials Project", "solid Cu₇Te₄ from OQMD", "solid CaY₂Se₄ (structure by analogy)", "solid Y₂Se₃ from the Materials Project"], "adds_to_formation_energy_eV": 0.04}}, "ground_state": {"method": "r²SCAN+rVV10", "program": "our DFT code", "energy_above_hull_meV_per_atom": 41, "magnetic_order": "none"}, "notes_on_the_results": {"notes": ["Aligned by the mean electrostatic potential, HSE06's valence-band top lies 0.36 eV below r²SCAN+rVV10's, and its conduction-band bottom 0.11 eV above r²SCAN+rVV10's, whose gap is 1.00 eV with the supercell's settings. These values leave out spin–orbit coupling, which narrows the ground state's gap by 0.07 eV. Unless it is said below, a deep level stays put while those edges move, so its depth changes by that edge's shift.", "The level (−2/−3) isn't settled: at a charge of −2, the search for a trapped hole found only one that has at most a quarter of its orbital on any one atom, and whose depth this method can't give.", "At a charge of −3, its 4 nearest Se (at first 2.85 Å away) move about 0.15 Å outwards, its 2 nearest Te (at first 3.07 Å away) move about 0.15 Å inwards, and its 4 nearest Cu (at first 3.44 Å away) move about 0.05 Å outwards. At a charge of +1, one Te atom nearby moves 2.4 Å, into the empty site, and then has 2 Cu at 2.77 to 2.80 Å, 4 Se at 2.84 to 3.02 Å and 1 Ca at 3.81 Å.", "These energies put the crystal 41 meV per atom above its competing phases of other formulas, so it is taken as level with them, which narrows the chemical potentials' range or fixes them.", "These further numbers aren't settled. A state at a charge of −2 isn't counted, since a carrier might trap itself more deeply. If it is counted, then by r²SCAN+rVV10's own states, at +1, −1, −2 and −3, (−2/−3) lies 0.66 eV above the valence-band top. At a charge of −2 the search for a trapped hole found one that is bound by 0.59 eV, but only 13% of it lies on its leading atom. The distortion that traps the hole costs 0.21 eV, so that its light would peak at 0.66 eV. With a calculated band mass of 0.56 free-electron masses, a hydrogen-like model would bind the hole at a charge of 0 by roughly 0.032 eV.", "Whether a charge more positive than −2 is stable isn't known, since that turns on an energy that this method can't give.", "These numbers aren't settled, and are only for information. With the Fermi level at the valence-band top, the formation energy came out at 3.60 eV at a charge of −1 and 3.62 eV or less at −2. A bound isn't a run's energy, but that of the next charge with a weakly bound carrier added.", "With the Fermi level less than 0.18 eV below the conduction-band bottom its energy is below zero, so it would form until it had pushed the Fermi level back.", "At a charge of +1 it has in effect become Te on Y's site beside a vacancy of Te. No barrier to that change was calculated, so a plain vacancy may persist, with other levels. Only the nearest neighbours are listed, so longer bonds may be left out."], "on_the_method": {"known_error": "This sort of defect wasn't checked systematically, but donors' levels deeper than 0.1 eV were 0.4 eV from measured ones on average, and anion vacancies' 0.6 eV; formation energies were 0.5 eV off for Schottky and Frenkel pairs, nearly all in halides, and a like calculation of neutral oxygen vacancies was 0.8 eV off."}}, "run_times": {"this_property": ["Our DFT code, r²SCAN single point, 2 runs (12 atoms): 12 s (40 k-points) and 36 s (144 k-points) on 4 vCPUs (AMD EPYC).", "Our DFT code, r²SCAN single point with band energies, 2 runs (12 atoms, 40 k-points): 16 s (bands at 4 k-points) and 27 s (bands at 52 k-points) on 4 vCPUs (AMD EPYC).", "Our DFT code, HSE06 single point with band energies (12 atoms, 81 k-points, bands at 1 k-point): 2.6 min on 16 vCPUs (AMD EPYC).", "Our DFT code, r²SCAN single point with band energies (12 atoms, 96 k-points, bands at 4 k-points): 21 s on 4 vCPUs (Intel Xeon).", "Our DFT code, r²SCAN DFPT Γ-point phonons, permittivity and Born charges with their ground state (12 atoms, 96 k-points, further k-points of its own for the field's response): 2.7 min on 16 vCPUs (Intel Xeon).", "pydefect, finite-size charge corrections, 34 runs: 2 to 5 s each on 4 vCPUs (AMD EPYC), summing to 83 s.", "Its runs, timed or not, include those on the perfect crystal, and any on an element, but not those behind its hull of competing phases."]}}